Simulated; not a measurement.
{"material": "amorphous Si₉₄N₆ at 2.399 g/cm³", "nominal_atomic_percent": {"N": 6.0, "Si": 94.0}, "how_its_cells_were_made": "Learned potentials (NEPs) cooled 6 melts of about 100 atoms (starting temperature 2000 to 2200 K) at 3.7 to 14 K/ps, at the stated density. Of several coolings of each, the amorphous one of lowest energy was annealed by the learned potential PET-MAD. The amorphous ones were 6 from NEP89. VASP, in r²SCAN+rVV10 without spin, then relaxed each glass's atoms at 0 K. Springs hindered gas molecules from forming while it was hot. The density is an input. So fast a quench leaves far more dangling bonds than a real film has, and the composition may really crystallise or unmix.", "cell": "Number 5 of 6. One cell's values scatter about the glass's.", "atoms_in_the_cell": {"N": 6, "Si": 94}, "structure": {"method": "A learned potential's quench, last relaxed in r²SCAN+rVV10 by our DFT code.", "cubic_cell_side_angstrom": 12.354, "positions_angstrom": {"N": [[0.32, 8.62, 7.14], [7.28, 11.85, 3.02], [3.98, 8.45, 4.83], [3.36, 1.47, 9.66], [5.85, 9.32, 2.93], [1.75, 6.83, 5.5]], "Si": [[6.14, 5.03, 7.02], [8.75, 4.63, 4.25], [9.97, 9.04, 5.35], [3.9, 9.52, 9.67], [8.22, 5.68, 6.26], [0.39, 1.21, 3.79], [10.95, 8.27, 10.93], [5.85, 6.65, 8.7], [8.94, 11.34, 2.79], [4.02, 0.1, 2.55], [3.52, 1.35, 6.04], [12.34, 10.24, 11.13], [5.47, 10.86, 6.4], [10.91, 8.43, 3.29], [4.48, 4.32, 3.08], [4.19, 3.9, 11.54], [5.75, 0.73, 5.68], [2.24, 8.37, 2.28], [3.16, 1.51, 11.37], [6.08, 2.87, 0.14], [1.19, 11.92, 7.75], [3.07, 11.79, 0.27], [5.43, 9.34, 11.45], [6.33, 3.28, 8.53], [1.52, 6.63, 3.71], [8.85, 2.32, 4.21], [7.63, 6.11, 2.65], [4.43, 8.31, 3.17], [12.12, 11.97, 9.57], [10.97, 9.0, 7.42], [7.33, 8.37, 3.27], [7.11, 1.48, 7.39], [5.45, 11.4, 0.14], [12.0, 1.97, 10.04], [1.25, 9.95, 6.45], [2.12, 4.37, 0.17], [2.12, 6.22, 8.82], [4.07, 3.08, 9.36], [1.22, 0.65, 1.31], [0.75, 6.9, 6.97], [6.66, 0.83, 11.52], [5.35, 2.21, 2.32], [0.08, 1.19, 6.4], [3.47, 7.12, 5.83], [1.47, 6.15, 11.13], [9.86, 7.65, 8.91], [3.24, 0.45, 8.24], [2.54, 7.78, 0.04], [9.59, 5.43, 8.21], [8.99, 0.52, 11.63], [9.14, 2.36, 6.61], [5.89, 11.0, 2.41], [2.29, 9.86, 11.37], [4.92, 11.29, 8.58], [3.83, 7.64, 8.18], [8.43, 3.9, 9.68], [8.8, 6.06, 0.66], [7.63, 9.37, 10.86], [7.92, 7.9, 5.44], [9.1, 9.17, 2.07], [3.47, 9.97, 5.53], [10.24, 11.28, 4.76], [12.1, 11.23, 0.87], [2.21, 4.62, 2.6], [6.81, 0.11, 9.27], [10.65, 1.88, 2.66], [9.06, 8.29, 12.29], [11.16, 4.62, 4.72], [10.15, 0.1, 1.25], [9.92, 2.56, 10.96], [11.0, 3.22, 0.72], [11.66, 6.27, 3.17], [7.48, 4.73, 11.65], [5.55, 5.8, 10.88], [11.05, 5.5, 1.01], [0.24, 3.04, 7.96], [0.37, 9.76, 2.58], [0.35, 11.05, 4.49], [8.68, 11.25, 9.96], [7.6, 8.27, 8.86], [2.36, 4.03, 8.09], [4.48, 5.02, 5.35], [11.55, 5.0, 7.03], [10.35, 11.13, 8.33], [4.85, 7.31, 0.1], [11.55, 6.03, 11.17], [2.72, 3.58, 5.84], [10.25, 0.34, 6.59], [0.94, 3.43, 4.18], [6.92, 1.09, 3.68], [2.69, 12.06, 4.48], [5.33, 6.3, 2.2], [7.22, 9.44, 6.92], [0.77, 2.45, 12.16]]}}, "density": {"method": "It's an input.", "g_per_cm3": 2.4}, "pressure": {"method": "The static pressure at that density, in r²SCAN+rVV10 by our DFT code.", "known_error": "It was within 1.5 GPa of VASP's in 19 films. It depends on the quench, and isn't a prediction of a deposited film's stress.", "gpa": 0.8}, "thermal_conductivity": {"method": "Calculated by the harmonic theory of Allen and Feldman, in r²SCAN+rVV10 without spin, by our plane-wave PAW DFT code. That relaxed the cell's atoms again at its volume, to 0.003 eV/Å, and found its force constants by perturbation theory, at 500 eV and the k-point (¼, ¼, ¼). They were interpolated to 4×4×4 wavevectors. The long-ranged forces of the Born charges are left out in this cell, where the filled and empty levels at that k-point, which may be a defect's, lie within 0.5 eV, and the levels there are smeared by 0.05 eV. A mode's diffusivity sums its couplings to the others by the heat flux, and we gave that sum's delta function a Gaussian's standard deviation of 1.1 meV, which is four spacings of the lower half of the modes. The modes have Bose–Einstein statistics, and the structure is frozen at every temperature. Anharmonicity, the long free paths of sound waves, any electrons' heat and a film's interfaces are left out.", "known_error": "It failed its check, and can read far too low. For 17 films of silicon nitride, silicon and carbon at room temperature, it gave a median 0.7 of the measured value, and 0.4 to 1.0 for eight in ten. It told them apart no better than one constant does. Hydrogenated silicon came out at a third of the measured value, and a bulk diamond-like carbon at under a tenth. Three carbon films read 0.8 to 1.5 at room temperature, and 0.4 to 0.9 at 100 K.", "cautions": ["Some of these results are doubtful; see the notes after them."], "at_300_k_w_per_m_k": 0.813, "along_x_y_and_z_at_300_k_w_per_m_k": [0.752, 0.833, 0.854], "by_temperature_w_per_m_k": {"100 K": 0.473, "150 K": 0.633, "200 K": 0.724, "250 K": 0.779, "300 K": 0.813, "400 K": 0.851, "500 K": 0.87, "600 K": 0.881}, "notes_on_the_results": {"cautions": ["In this cell, halving or doubling the Gaussian changes the value at 100 K by 13%."]}}, "run_times": ["r²SCAN+rVV10 relaxation, perturbation theory and Allen–Feldman sums in our DFT code (100 atoms): 1,545 s on 16 vCPUs (AMD EPYC)."]}